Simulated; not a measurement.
{"formula": "GaSb3Se6", "space_group": "Cmc2_1", "property": "orbital make-up of the electronic states", "method": {"name": "r²SCAN+rVV10, with Löwdin's projections of the states", "program": "our DFT code", "known_error": "In our tests on 61 crystals, our DFT code and VASP agreed within 0.05 eV on a centre and 1 point on a share nine times in ten, but another choice of orbitals often changes a share by 10 to 60% of itself, and typically moves a centre by 0.1 eV, or by 0.3 for an early metal's d and 0.7 for a metal's p."}, "notes": ["Our DFT code projects the states on free atoms' orbitals, made orthogonal by Löwdin's method, and our own script averages over energy, so counts and shares are approximate.", "A shell's centre is the mean energy of the middle 80% of its filled states, over all its element's atoms, and its marks are the means around their 10% and 90% points. Its count includes its share of the bonds, so a formally empty shell has one too.", "Energies are from the valence-band top, and states are counted down to −17 eV. A shell may have gaps between its marks, so its centre is a mean and needn't be a level. Weight in a distant band can pull a mark far out, and the centre too.", "The shares of the highest filled and the lowest empty state are means over any states that are degenerate with them. Those within 0.3 eV can differ, since a flatter band nearby can outweigh that state.", "The rest of the states lies in shells that aren't named, such as most elements' outer s, or in no orbital, as between the atoms.", "These states are calculated without spin–orbit coupling, which would split Sb 5p and Se 4p.", "The remaining notes are on the crystal's structure and ground state.", "Without spin–orbit coupling, a narrow gap in r²SCAN+rVV10 of a compound of Sb, Te, Hg or Tl can be too wide as well as too narrow."], "values": {"filled_shells": {"Ga 4s": {"electrons_per_atom": 1.0, "centre_eV": -7.53, "lower_mark_eV": -14.0, "upper_mark_eV": -4.8}, "Ga 4p": {"electrons_per_atom": 1.7, "centre_eV": null, "lower_mark_eV": null, "upper_mark_eV": -1.8}, "Sb 5s": {"electrons_per_atom": 1.9, "centre_eV": -8.4, "lower_mark_eV": -12.9, "upper_mark_eV": -1.6}, "Sb 5p": {"electrons_per_atom": 2.5, "centre_eV": null, "lower_mark_eV": null, "upper_mark_eV": -1.4}, "Se 4p": {"electrons_per_atom": 4.5, "centre_eV": -2.48, "lower_mark_eV": -5.8, "upper_mark_eV": -0.6}}, "shares_within_0.3_eV_of_the_valence_band_top_percent": {"Se 4p": 82, "Sb 5p": 10, "Sb 5s": 5, "Ga 4p": 1, "the rest": 3}, "shares_within_0.3_eV_of_the_conduction_band_bottom_percent": {"Sb 5p": 57, "Se 4p": 22, "Ga 4p": 5, "Ga 4s": 2, "Sb 5s": 1, "the rest": 13}, "shares_of_the_highest_filled_state_percent": {"Se 4p": 94, "Sb 5p": 4, "Sb 5s": 1, "the rest": 2}, "shares_of_the_lowest_empty_state_percent": {"Sb 5p": 57, "Se 4p": 21, "Ga 4p": 6, "Ga 4s": 2, "Sb 5s": 1, "the rest": 14}}, "structure": {"cell": {"a": 11.62, "b": 14.452, "c": 6.883}, "sites": [["Ga", "4a", 0, 0.2196, 0], ["Sb", "4a", 0, 0.3778, 0.4653], ["Sb", "8b", 0.183, 0.1179, 0.3531], ["Se", "4a", 0, 0.0589, 0.1141], ["Se", "4a", 0, 0.2196, 0.6533], ["Se", "8b", 0.1601, 0.4689, 0.6633], ["Se", "8b", 0.171, 0.2765, 0.1615]], "relaxed_in": "r²SCAN+rVV10", "starting_structure": "a calculated one from the Alexandria database"}, "ground_state": {"method": "r²SCAN+rVV10", "program": "our DFT code", "energy_above_hull_meV_per_atom": 91, "magnetic_order": "none"}, "notes_on_the_results": {"notes": ["Part of Ga 4p lies far down, among the s bands, which pull its lower mark down to −13.4 eV, and can pull its centre too, which comes out at −6.20 eV, so neither is given as a value.", "Part of Sb 5p lies far down, among the s bands, which pull its lower mark down to −10.5 eV, and can pull its centre too, which comes out at −3.85 eV, so neither is given as a value."]}, "run_times": {"this_property": ["Our DFT code, r²SCAN+rVV10 single point with density of states (20 atoms, 36 k-points, 288-point k-mesh for the density of states): 1.9 min on 16 vCPUs (AMD EPYC)."]}}